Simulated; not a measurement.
{"formula": "NaLi3Si6", "space_group": "Pnma", "property": "Seebeck coefficient against doping and temperature", "of": {"carriers": "holes"}, "method": {"name": "Boltzmann equation at a constant relaxation time, on r²SCAN's bands with spin–orbit coupling", "program": "The DFT code and BoltzTraP2 26.3.1", "known_error": "In our tests on 18 doped crystals with gaps under 1 eV in r²SCAN, it missed 76 measured coefficients by 24 μV/K in the median, and nine in ten by under 100. Our checks add no k-points between the lines that a note describes, so a value can occasionally be off by several times what they show, above all where many bands cross near an edge, as in a supercell."}, "notes": ["The undoped values hang on the gap, and the coefficient above all on the assumption that electrons and holes have the same relaxation time.", "Each mass is that of one parabolic band with as many holes and the same conductivity or Seebeck coefficient. Those are of the holes alone, and count the undoped crystal's own among them.", "The values without an axis are for grains of all orientations side by side.", "While one sign of carrier conducts, the coefficient depends on how the relaxation time changes with energy, and not on its length. The second set of values has scattering in proportion to the density of states, which in doped crystals missed measurements by more, nearly always falling short, and sometimes had the wrong sign.", "The highest power factor is sought among the dopings of 10¹⁷ to 10²¹ per cm³ that give the coefficient the carriers' own sign, and leave the Fermi level within 0.5 eV of the gap.", "Doping only moves the Fermi level in the static crystal's bands, which is crude at 10²¹ per cm³. Phonon drag and polarons are left out, and whether the crystal can be so doped or so heated isn't calculated."], "caution": "Some of these results are doubtful; see the notes after them.", "structure": {"cell": {"a": 17.921, "b": 3.793, "c": 10.296}, "sites": [["Na", "4c", 0.0762, 0.25, 0.2494], ["Li", "4c", 0.028, 0.25, 0.5915], ["Li", "4c", 0.1873, 0.25, 0.9365], ["Li", "4c", 0.4323, 0.25, 0.5145], ["Si", "4c", 0.0547, 0.25, 0.8334], ["Si", "4c", 0.1959, 0.25, 0.4758], ["Si", "4c", 0.2488, 0.25, 0.2576], ["Si", "4c", 0.2944, 0.25, 0.64], ["Si", "4c", 0.3822, 0.25, 0.0039], ["Si", "4c", 0.3829, 0.25, 0.2416]], "relaxed_in": "r²SCAN", "starting_structure": "a calculated one from the Materials Project"}, "values": {"net_doping_per_cm3": [1e+18, 1e+19, 1e+20, 1e+21], "seebeck_coefficient_microvolt_per_K": {"300 K": [409, 243, 82, 18], "600 K": [48, 190, 142, 33], "900 K": [13, 54, 160, 50]}, "seebeck_coefficient_with_scattering_by_density_of_states_microvolt_per_K": {"300 K": [394, 209, 55, -29], "600 K": [227, 235, 104, null], "900 K": [163, 169, 130, -14]}, "seebeck_coefficient_by_axis_microvolt_per_K": {"a": {"300 K": [417, 233, 74, null], "600 K": [209, 250, 134, null], "900 K": [156, 173, 165, null]}, "b": {"300 K": [359, 266, 95, 33], "600 K": [-203, 26, 159, 60], "900 K": [-192, -146, 140, 85]}, "c": {"300 K": [414, 250, 87, 14], "600 K": [58, 198, 146, 25], "900 K": [43, 80, 163, 41]}}, "conductivity_over_relaxation_time_1e18_per_ohm_m_s": {"300 K": [0.056, 0.52, 4.9, 31], "600 K": [0.54, 0.74, 4.8, 30], "900 K": [2.0, 2.1, 4.8, 28]}, "conductivity_over_relaxation_time_by_axis_1e18_per_ohm_m_s": {"a": {"300 K": [0.093, 0.87, 7.3, null], "600 K": [0.63, 1.0, 6.9, null], "900 K": [2.2, 2.5, 6.6, null]}, "b": {"300 K": [0.02, 0.19, 2.2, 23], "600 K": [0.42, 0.42, 2.3, 23], "900 K": [1.9, 1.8, 2.7, 22]}, "c": {"300 K": [0.054, 0.51, 5.2, 31], "600 K": [0.55, 0.77, 5.1, 30], "900 K": [2.1, 2.2, 5.1, 28]}}, "undoped_seebeck_coefficient_microvolt_per_K": {"300 K": 90, "600 K": 24, "900 K": 8}, "undoped_seebeck_coefficient_with_scattering_by_density_of_states_microvolt_per_K": {"300 K": 394, "600 K": 221, "900 K": 162}, "undoped_seebeck_coefficient_by_axis_microvolt_per_K": {"a": {"300 K": 367, "600 K": 197, "900 K": 154}, "b": {"300 K": -338, "600 K": -227, "900 K": -196}, "c": {"300 K": 67, "600 K": 33, "900 K": 39}}, "undoped_conductivity_over_relaxation_time_1e18_per_ohm_m_s": {"300 K": 0.016, "600 K": 0.53, "900 K": 2.0}, "undoped_conductivity_over_relaxation_time_by_axis_1e18_per_ohm_m_s": {"a": {"300 K": 0.02, "600 K": 0.6, "900 K": 2.2}, "b": {"300 K": 0.012, "600 K": 0.44, "900 K": 1.9}, "c": {"300 K": 0.016, "600 K": 0.54, "900 K": 2.1}}, "undoped_carriers_of_each_sign_per_cm3": {"300 K": 1.9e+17, "600 K": 6.4e+18, "900 K": 2.7e+19}, "fermi_level_below_the_valence_band_top_eV": {"300 K": [-0.07, -0.01, 0.11, 0.47], "600 K": [-0.09, -0.05, 0.09, 0.46], "900 K": [-0.07, -0.06, 0.06, 0.44]}, "conductivity_mass_in_electron_masses": {"300 K": [0.53, 0.54, 0.57, 0.91], "600 K": [0.57, 0.57, 0.59, 0.94], "900 K": [0.61, 0.61, 0.64, 1.0]}, "seebeck_mass_in_electron_masses": {"300 K": [0.65, 0.64, 0.61, 0.6], "600 K": [0.62, 0.62, 0.62, null], "900 K": [0.62, 0.62, 0.61, 0.56]}, "highest_power_factor_over_relaxation_time_1e10_W_per_m_K2_s": {"300 K": 3.8, "600 K": 9.6, "900 K": 15}, "doping_at_that_power_factor_per_cm3": {"300 K": 4e+19, "600 K": 1e+20, "900 K": 2e+20}, "seebeck_coefficient_at_that_power_factor_microvolt_per_K": {"300 K": 145, "600 K": 137, "900 K": 129}, "gap_of_these_bands_eV": 0.27}, "ground_state": {"method": "r²SCAN", "program": "dft", "energy_above_hull_meV_per_atom": 0, "magnetic_order": "none"}, "notes_on_the_results": {"notes": ["The undoped crystal's own electrons and holes change the coefficient by 10 μV/K or more up to 10¹⁸ per cm³ at 300 K, up to 10¹⁹ at 600 K and up to 10²⁰ at 900 K, and the second set's often at heavier doping and lower temperature too. Those values hang on the gap, and on giving electrons and holes the same relaxation time. r²SCAN usually makes a gap too narrow. HSE06 gives these bands a gap of 0.47 eV.", "The bands have a gap of 0.27 eV, against a gap of 0.27 eV without spin–orbit coupling.", "The sums count the calculated bands' states within 1.2 eV of the band edges, with BoltzTraP2's limit on the Fermi function's argument (fd._FD_XMAX) set to 60. For the second set, our script finds the mean squared velocity at each energy in bins of 0.005 meV, on up to eight randomly shifted k-meshes.", "BoltzTraP2 interpolated the bands from 630 k-points that symmetry leaves distinct, and misses further points near the edges by about 2 meV. The crystal's lattice planes lie up to 17.9 Å apart, so each k-point near a band edge was put on a line of 16 across the zone, at right angles to those planes. As a check, the sums were repeated with lines of half as many, and with a Fourier series that is smoother from one line to the next, and on a coarser mesh of the interpolated bands, each time with other random shifts. That changes the given tables of Seebeck coefficients and conductivities by 5% or less, with a coefficient's size taken as at least 86 μV/K and at most 500. Any that it changes by over 5%, or doesn't give, is null, as is an axis's coefficient wherever its conductivity is. So is any mass or power factor that rests on one, or itself changes by over 10%, or whose best doping isn't settled.", "The remaining notes are on the crystal's structure and ground state.", "In r²SCAN, a gap as narrow as this crystal's is often half the real one, or less."]}, "run_times": {"this_property": ["r²SCAN+SOC single point with band energies, 3 runs (40 atoms, 36 k-points): from 55 s (bands at 99 k-points) to 3.1 min (bands at 136 k-points) on 16 vCPUs, summing to 5.2 min.", "r²SCAN+SOC single point with band energies, 2 runs (40 atoms, 36 k-points): 4.1 min (bands at 209 k-points) and 4.8 min (bands at 210 k-points) on 16 vCPUs (Intel Xeon).", "BoltzTraP2, band interpolation and Boltzmann transport, 4 runs (40 atoms, 22 bands): from 7 s (328 irreducible k-points) to 45 s (630 irreducible k-points) on 4 vCPUs (Intel Xeon), summing to 93 s.", "Together these used 3.8 vCPU-hours."]}}